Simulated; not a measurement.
{"material": "amorphous SiO₂/largely crystalline HfO₂ with an oxide layer of 75% In and 25% Ti", "family": "dipole layers between amorphous silica and largely crystalline hafnia", "design": {"dopant": "In", "codopant": "Ti", "share": 25}, "added_cations_1e14_per_cm2": {"In": 5.44, "Ti": 1.81}, "method": "Learned potentials made this structure. NEP89 quenched the two films, and PET-MAD relaxed them, and then, with every mass set to 25 u, melted the middle of the stack at 5000 K, held it at 3200 K for 4.5 ps, cooled it to 1400 K in 9 ps and then to 100 K, and relaxed it. r²SCAN at 500 eV (PAW, Γ point, dipole correction) then relaxed it for up to 12 steps, towards 0.12 eV/Å. Atoms tagged 0 stayed where the potentials put them, and those tagged 2 moved as one body. The undoped stacks' and crystalline oxides' values were calculated beforehand in the DFT code, with the same PAW files. A threshold shift is the vacuum step of a blank, which is the same stack with a layer of HfO₂, less this stack's.", "check_against_measurements": "This method missed its check: for six elements, differences between mean shifts were 0.32 V off, where 0.25 was allowed and predicting no change gives 0.44. That supports a large change's direction, and not its size. The other quantities are unchecked. No measured shift was compared for In. Measured with Ti alone, in other stacks: about +0.25 V for 1 nm of its oxide (Maeng et al., Applied Physics Letters 96, 082905, 2010).", "limits": "There is no silicon channel, gate metal or fixed charge, and the layer was put at the interface by hand. The potentials have no explicit long-range electrostatics. PET-MAD's energies favour large dipoles more than r²SCAN's do, so it probably exaggerates differences between layers. The slab's free faces can set its gap. The melt's height is fixed by an assumed volume for each oxide, which the added thickness mostly repeats.", "note": "This is one small glass. Its step scatters from glass to glass by 0.6 to 1.2 V, depending on the layer, so only the mean of many is a prediction. A state's shares are as the DFT code divides it among the atoms, and another division would give other shares.", "zero_of_the_shifts": "The blank only adds HfO₂ to HfO₂, which should shift nothing, yet its vacuum step lies 0.26 ± 0.05 V from that of the stack with no layer, for an unknown cause. So the zero of these shifts is unsure by about that much, and those from the blank were mostly more negative than the measured ones. This layer's mean shift is negative from the blank and positive from the stack with no layer, so the calculation doesn't show which way it moves a threshold.", "threshold_shift_of_all_cells_V": {"mean": -0.043, "standard_error": 0.065, "cells": 127, "mean_from_the_stack_with_no_layer": 0.22}, "r2SCAN": {"vacuum_step_hafnia_less_silica_eV": -1.322, "slab_gap_eV": 3.087, "highest_filled_state_shares": {"Si": 0.0, "O": 0.94, "Hf": 0.02, "In": 0.03, "Ti": 0.0}, "lowest_empty_state_shares": {"Si": 0.02, "O": 0.53, "Hf": 0.04, "In": 0.33, "Ti": 0.09}, "threshold_shift_V": -0.218, "largest_force_left_eV_per_angstrom": 0.089, "dopants": {"In": {"effective_coordination_number": 4.55, "oxygen_bond_angstrom": 2.119, "share_of_its_oxygens_on_Si": 0.5, "share_of_its_oxygens_on_Hf": 0.45}, "Ti": {"effective_coordination_number": 4.42, "oxygen_bond_angstrom": 1.872, "share_of_its_oxygens_on_Si": 0.6, "share_of_its_oxygens_on_Hf": 0.2}}, "Si_O_Si_bridges": 42, "oxygens_on_one_Si": 13, "O_O_bonds": 0}, "structure_from_the_learned_potentials": {"cell_angstrom": [10.5, 10.5, 29.0], "elements": "Si O Si O O O O Si Si Si O Si Si O O O O O Si O O O Si Si O O Si O O Si Si O Si O O O O O Si O O Si O O O O O Si Si O O O O Si Si O O O O O O Si Si O O O O Si O Si O O O Hf Hf O Hf Hf O Hf Hf O O O O O O O O O Hf Hf Hf O O O O O O O Hf Hf Hf Hf O O O O Hf O O O Hf O O Hf O O O O O Hf O O O O O Hf O O O O Hf O Hf Hf Hf Hf O O O O O Hf In O O O In O O O In O O In O In Ti O O O Ti O In", "tags": "111110010000110110011101010101100001001110000101001011000001110010111011222111211211211111222111121211121212111112122212112122121112111112111221111111111111111111111", "positions_angstrom": [[6.418, 7.042, 9.584], [2.379, 5.825, 15.527], [2.596, 5.503, 11.756], [4.191, 1.974, 12.823], [7.281, 0.44, 9.83], [4.228, 0.771, 5.982], [3.615, 0.023, 8.336], [0.426, 5.368, 9.737], [8.544, 1.323, 6.098], [1.654, 8.799, 6.602], [7.317, 7.693, 6.079], [6.32, 3.353, 6.134], [9.474, 5.364, 12.258], [7.293, 3.599, 9.976], [10.498, 6.438, 8.523], [5.712, 3.78, 12.103], [1.354, 6.072, 10.889], [3.289, 8.769, 6.433], [4.272, 9.977, 6.952], [6.683, 8.49, 10.263], [0.802, 9.561, 11.934], [9.249, 6.943, 12.14], [1.027, 1.058, 5.813], [5.955, 3.154, 9.132], [3.034, 5.487, 7.999], [5.155, 2.198, 10.164], [7.544, 6.204, 6.722], [2.409, 4.014, 12.427], [8.376, 9.32, 7.962], [5.542, 1.906, 11.743], [6.926, 4.509, 11.274], [3.107, 3.1, 7.108], [0.102, 6.146, 6.943], [7.594, 2.522, 5.549], [7.888, 10.376, 5.682], [10.16, 1.423, 11.89], [9.104, 5.886, 6.415], [1.35, 9.315, 8.144], [3.264, 3.219, 13.548], [9.809, 10.404, 9.806], [1.212, 4.077, 9.053], [2.081, 4.222, 7.643], [1.308, 1.248, 7.419], [0.946, 4.78, 6.636], [2.177, 1.953, 5.035], [7.273, 0.912, 17.043], [8.712, 1.345, 7.742], [6.78, 9.931, 11.025], [7.343, 9.203, 6.682], [6.665, 4.953, 6.141], [7.986, 4.625, 12.533], [1.139, 9.95, 5.555], [5.451, 0.152, 11.657], [4.14, 5.657, 9.139], [8.544, 0.18, 8.866], [5.803, 9.532, 7.074], [6.145, 2.661, 7.612], [0.892, 7.412, 6.294], [7.179, 6.339, 8.3], [6.621, 6.023, 10.83], [6.018, 9.653, 14.813], [0.388, 0.281, 10.958], [2.012, 0.276, 8.53], [4.918, 3.121, 5.297], [3.739, 5.354, 10.655], [10.025, 1.533, 5.453], [1.682, 0.74, 10.047], [1.097, 6.723, 16.024], [5.203, 4.525, 8.824], [3.613, 2.255, 5.808], [4.863, 7.099, 9.09], [7.921, 9.833, 12.211], [2.048, 9.64, 22.116], [9.054, 7.969, 23.246], [0.315, 5.532, 21.638], [0.123, 6.189, 19.633], [8.998, 2.67, 21.037], [7.479, 0.339, 18.997], [9.063, 4.543, 22.144], [0.446, 4.173, 18.334], [5.559, 7.688, 19.262], [7.304, 6.724, 23.374], [5.756, 1.462, 19.094], [7.335, 1.131, 20.91], [5.552, 1.577, 22.82], [7.262, 8.915, 19.7], [5.75, 2.289, 15.121], [3.981, 7.894, 15.586], [0.502, 7.7, 14.858], [4.084, 0.699, 16.755], [3.795, 0.241, 22.653], [7.296, 0.241, 22.665], [5.551, 7.977, 23.24], [3.472, 8.654, 18.956], [3.92, 3.776, 20.21], [2.738, 10.147, 14.937], [2.175, 5.296, 18.416], [3.806, 9.163, 23.956], [2.486, 2.392, 14.686], [9.054, 1.573, 22.836], [0.32, 0.251, 18.92], [2.232, 1.922, 16.669], [3.351, 9.264, 17.002], [3.814, 5.536, 21.636], [3.936, 6.341, 19.748], [2.053, 1.577, 22.818], [7.177, 6.218, 19.698], [2.043, 7.07, 21.44], [7.575, 5.244, 17.724], [3.752, 1.326, 20.905], [8.424, 7.068, 17.696], [5.544, 8.933, 17.558], [2.108, 2.556, 20.964], [5.565, 4.55, 22.133], [8.982, 4.155, 18.478], [0.293, 0.239, 22.663], [5.545, 7.069, 21.434], [3.804, 6.722, 23.377], [6.016, 3.875, 17.995], [0.3, 9.159, 23.965], [1.593, 2.304, 18.793], [5.565, 2.089, 17.119], [7.294, 9.162, 23.965], [0.071, 5.588, 16.607], [2.064, 4.547, 22.135], [0.305, 6.718, 23.383], [7.289, 3.594, 20.652], [7.319, 5.533, 21.636], [0.3, 3.662, 20.501], [1.606, 0.057, 17.376], [9.166, 9.762, 18.019], [5.553, 9.642, 22.104], [4.176, 4.786, 18.355], [8.905, 2.24, 14.393], [6.061, 7.937, 15.824], [9.041, 7.793, 19.376], [5.552, 2.514, 20.965], [2.05, 7.972, 23.245], [7.09, 1.831, 12.377], [7.795, 4.608, 15.768], [0.589, 1.015, 20.823], [9.057, 7.066, 21.438], [9.048, 9.636, 22.119], [1.955, 7.276, 19.278], [1.175, 9.428, 13.91], [0.446, 8.803, 19.575], [5.747, 6.286, 14.625], [9.17, 1.477, 19.266], [9.775, 3.997, 15.201], [3.061, 6.586, 12.887], [0.484, 2.98, 16.613], [9.6, 10.176, 14.234], [8.763, 8.322, 13.429], [10.39, 4.888, 13.471], [8.028, 8.159, 15.332], [6.382, 4.141, 14.255], [4.196, 4.363, 14.249], [4.609, 0.542, 14.414], [3.812, 6.272, 14.511], [3.683, 3.214, 17.194], [1.709, 7.727, 17.219], [9.722, 4.854, 10.703], [8.716, 1.19, 12.999], [5.485, 6.344, 17.646], [8.469, 10.113, 15.995]]}, "structure_after_r2SCAN": {"cell_angstrom": [10.5, 10.5, 29.0], "elements": "Si O Si O O O O Si Si Si O Si Si O O O O O Si O O O Si Si O O Si O O Si Si O Si O O O O O Si O O Si O O O O O Si Si O O O O Si Si O O O O O O Si Si O O O O Si O Si O O O Hf Hf O Hf Hf O Hf Hf O O O O O O O O O Hf Hf Hf O O O O O O O Hf Hf Hf Hf O O O O Hf O O O Hf O O Hf O O O O O Hf O O O O O Hf O O O O Hf O Hf Hf Hf Hf O O O O O Hf In O O O In O O O In O O In O In Ti O O O Ti O In", "tags": "111110010000110110011101010101100001001110000101001011000001110010111011222111211211211111222111121211121212111112122212112122121112111112111221111111111111111111111", "positions_angstrom": [[6.41, 7.061, 9.564], [2.364, 5.811, 15.401], [2.567, 5.54, 11.703], [4.121, 1.995, 12.671], [7.27, 0.436, 9.82], [4.228, 0.771, 5.982], [3.615, 0.023, 8.336], [0.417, 5.342, 9.702], [8.544, 1.323, 6.098], [1.654, 8.799, 6.602], [7.317, 7.693, 6.079], [6.32, 3.353, 6.134], [9.445, 5.326, 12.131], [7.284, 3.6, 9.918], [10.498, 6.438, 8.523], [5.669, 3.779, 11.983], [1.311, 6.083, 10.848], [3.289, 8.769, 6.433], [4.272, 9.977, 6.952], [6.662, 8.499, 10.269], [0.761, 9.552, 11.866], [9.217, 6.893, 11.922], [1.027, 1.058, 5.813], [5.934, 3.163, 9.102], [3.034, 5.487, 7.999], [5.137, 2.156, 10.081], [7.544, 6.204, 6.722], [2.352, 4.037, 12.308], [8.376, 9.32, 7.962], [5.507, 1.959, 11.665], [6.908, 4.517, 11.2], [3.107, 3.1, 7.108], [0.102, 6.146, 6.943], [7.594, 2.522, 5.549], [7.888, 10.376, 5.682], [10.182, 1.468, 11.819], [9.104, 5.886, 6.415], [1.35, 9.315, 8.144], [3.175, 3.203, 13.423], [9.811, 10.401, 9.783], [1.224, 4.058, 9.042], [2.081, 4.222, 7.643], [1.308, 1.248, 7.419], [0.946, 4.78, 6.636], [2.177, 1.953, 5.035], [7.17, 1.002, 16.846], [8.712, 1.345, 7.742], [6.776, 9.935, 11.02], [7.343, 9.203, 6.682], [6.665, 4.953, 6.141], [7.964, 4.598, 12.448], [1.139, 9.95, 5.555], [5.432, 0.141, 11.695], [4.142, 5.688, 9.117], [8.544, 0.18, 8.866], [5.803, 9.532, 7.074], [6.145, 2.661, 7.612], [0.892, 7.412, 6.294], [7.179, 6.339, 8.3], [6.583, 6.033, 10.803], [6.143, 9.66, 14.81], [0.392, 0.298, 10.912], [2.012, 0.276, 8.53], [4.918, 3.121, 5.297], [3.735, 5.422, 10.63], [10.025, 1.533, 5.453], [1.695, 0.762, 10.037], [1.037, 6.706, 15.776], [5.19, 4.536, 8.821], [3.613, 2.255, 5.808], [4.867, 7.127, 9.04], [7.93, 9.85, 12.186], [1.9, 9.602, 21.817], [8.906, 7.931, 22.948], [0.167, 5.494, 21.339], [-0.064, 6.161, 19.317], [8.843, 2.627, 20.735], [7.31, 0.274, 18.73], [8.916, 4.505, 21.845], [0.308, 4.159, 18.099], [5.409, 7.659, 19.028], [7.157, 6.686, 23.075], [5.597, 1.419, 18.849], [7.195, 1.103, 20.621], [5.404, 1.538, 22.522], [7.144, 8.856, 19.529], [5.656, 2.188, 14.896], [4.085, 7.871, 15.437], [0.525, 7.673, 14.551], [3.926, 0.698, 16.675], [3.647, 0.203, 22.354], [7.148, 0.202, 22.366], [5.404, 7.939, 22.941], [3.358, 8.629, 18.734], [3.759, 3.738, 19.925], [2.91, 10.082, 14.689], [2.004, 5.289, 18.199], [3.659, 9.125, 23.658], [2.306, 2.359, 14.473], [8.907, 1.535, 22.538], [0.132, 0.17, 18.599], [2.11, 1.89, 16.454], [3.349, 9.249, 16.778], [3.667, 5.497, 21.338], [3.788, 6.314, 19.478], [1.906, 1.539, 22.52], [7.101, 6.185, 19.426], [1.895, 7.032, 21.141], [7.368, 5.135, 17.51], [3.606, 1.276, 20.612], [7.854, 7.129, 17.31], [5.501, 8.961, 17.408], [1.964, 2.5, 20.659], [5.417, 4.511, 21.835], [8.848, 4.159, 18.248], [0.146, 0.201, 22.365], [5.397, 7.031, 21.135], [3.656, 6.684, 23.078], [5.837, 3.844, 17.794], [0.152, 9.121, 23.666], [1.48, 2.282, 18.527], [5.405, 2.056, 16.893], [7.146, 9.124, 23.666], [-0.05, 5.639, 16.365], [1.916, 4.509, 21.836], [0.157, 6.68, 23.084], [7.139, 3.562, 20.355], [7.172, 5.495, 21.337], [0.157, 3.618, 20.223], [1.429, 0.01, 17.05], [8.948, 9.674, 17.748], [5.406, 9.604, 21.806], [3.987, 4.772, 18.073], [8.777, 2.093, 14.349], [6.227, 7.802, 15.779], [8.805, 7.738, 19.019], [5.401, 2.482, 20.677], [1.903, 7.934, 22.946], [7.064, 1.849, 12.255], [7.699, 4.491, 15.6], [0.452, 0.939, 20.504], [8.91, 7.028, 21.14], [8.9, 9.598, 21.82], [1.794, 7.275, 18.999], [1.216, 9.518, 13.832], [0.254, 8.742, 19.269], [5.771, 6.21, 14.543], [9.017, 1.425, 18.972], [9.658, 3.937, 15.012], [3.044, 6.622, 12.823], [0.356, 2.974, 16.401], [9.668, 10.205, 14.081], [9.028, 8.292, 13.263], [10.359, 4.866, 13.35], [8.081, 8.16, 15.042], [6.287, 4.074, 14.114], [4.13, 4.324, 14.139], [4.741, 0.401, 14.052], [3.829, 6.274, 14.424], [3.545, 3.223, 16.898], [1.64, 7.738, 16.945], [9.713, 4.753, 10.611], [8.703, 1.166, 12.852], [5.302, 6.311, 17.421], [8.201, 10.228, 15.616]]}, "run_times": ["melt and quench of 2 cells with the learned potential PET-MAD, 64 runs (165 atoms): 2,012 to 5,506 s each on 4 vCPUs (AMD EPYC, Intel Xeon).", "r²SCAN relaxation, 127 runs (165 atoms): 102 to 1,129 s each on 16 vCPUs (AMD EPYC, Intel Xeon).", "HSE06 single point, 4 runs (165 atoms): 474 to 1,427 s each on 16 vCPUs (AMD EPYC, Intel Xeon)."]}